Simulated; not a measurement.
{"formula": "K3PS4", "space_group": "Pnma", "property": "band gap under pressure", "method": {"name": "r²SCAN+rVV10, from cells of slightly less and more volume with the shape and atoms relaxed, at 0 K", "program": "dft", "known_error": "In our tests of r²SCAN on nine mostly stiff crystals without moments, the gap's dE/d ln V was on average 1.0 eV from the measured one and its dE/dP 7 meV per GPa, though a soft crystal's error per GPa can be many times that."}, "notes": ["The remaining notes are on the crystal's structure and ground state.", "The gap in r²SCAN+rVV10 is typically 20 to 30% too narrow, by our tests."], "caution": "The crystal's structure or ground state is in some doubt; see the notes after the results.", "values": {"gap_slope_with_pressure_meV_per_GPa": 80.8, "gap_slope_with_log_volume_eV": -1.8, "least_direct_gap_slope_with_log_volume_eV": -1.8, "hydrostatic_bulk_modulus_GPa": 22.2}, "structure": {"cell": {"a": 8.944, "b": 10.445, "c": 9.019}, "sites": [["K", "4c", 0.1468, 0.25, 0.0866], ["K", "8d", 0.0478, 0.5422, 0.2969], ["P", "4c", 0.2206, 0.25, 0.5205], ["S", "4c", 0.0122, 0.25, 0.4231], ["S", "4c", 0.1995, 0.25, 0.7464], ["S", "8d", 0.1677, 0.5879, 0.9579]], "relaxed_in": "r²SCAN+rVV10", "starting_structure": "a measured one from the Crystallography Open Database"}, "ground_state": {"method": "r²SCAN+rVV10", "program": "dft", "energy_above_hull_meV_per_atom": 0, "band_gap_eV": 3.37, "magnetic_order": "none"}, "notes_on_the_results": {"notes": ["With 2% less and more volume (steps of 0.02 in ln V), and the shape and atoms relaxed, the pressure changes by +0.47 and −0.42 GPa, which is a bulk modulus of 22.2 GPa. Each 1% of volume changes a by 0.29%, b by 0.33% and c by 0.38%.", "The r²SCAN+rVV10 gap changes by +35 meV when squeezed and by −36 meV when stretched, so dE/d ln V is −1.80 eV and dE/dP is 80.8 meV per GPa.", "The gap stays direct, so the least direct gap has nearly the same slope.", "The remaining notes are on the crystal's structure and ground state.", "Learned potentials relaxed some other structures of this formula and put them higher, and DFT didn't calculate them, so one may still be lower."]}, "run_times": {"this_property": ["r²SCAN+rVV10 relaxation in a fixed cell, 8 runs (32 atoms, 54 k-points): from 14 s (1 step) to 45 s (5 steps) on 16 vCPUs (AMD EPYC), summing to 3.9 min.", "r²SCAN+rVV10 single point with band energies, 3 runs (32 atoms, 3×3×3 k-mesh, bands at 42 k-points): 19 to 23 s each on 16 vCPUs (AMD EPYC), summing to 65 s.", "Together these used 79 vCPU-minutes."]}}